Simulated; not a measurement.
{"formula": "Tl2Cd3PuF12", "space_group": "R-3m", "property": "relaxed structure and formation energy", "method": {"name": "r²SCAN+U (U = 1 eV on Pu)", "program": "dft", "known_error": "On 18 oxides and halides of Np and Pu in our tests, each left out of the fit of its elements' energies, it missed measured formation enthalpies by 0.04 eV per atom on average, but, partly against estimated enthalpies, it put some halides 0.05 to 0.27 too low."}, "notes": ["A learned potential took the relaxation's first steps, and DFT finished it. No distortion of lower symmetry was looked for, except any that an order of spins or orbitals brings, so the crystal may be unstable against one.", "The values with spin–orbit coupling rest on a further run, with no atom moved and the spins started along c. All the others leave it out.", "The hull is built from a list of measured and predicted phases of these elements, in the same method. Most of those were relaxed by a learned potential and then loosely by DFT, which in a few left the potential's cell as it was.", "The energies of the metals with a U, and of O₂, F₂ and Cl₂, each have a shift that is fitted to measured formation enthalpies.", "The density takes Pu's mass number as 244.", "A label such as F1 counts that element's sites, in the structure's order.", "The formation energy is relative to hcp Tl, hcp Cd, Pu's fitted energy and F₂'s fitted energy.", "Our list of phases has no other structure of this formula, so none was compared.", "The moments on plutonium are the spins alone, without the orbital moment, which opposes the spin and is usually as large or larger. The real moments on plutonium, and their order, may be quite different, or they may vanish.", "Plutonium has no stable isotope, so this crystal is radioactive.", "The formation energy isn't corrected for spin–orbit coupling.", "In our tests on NpO₂ and PuO₂, the gap in r²SCAN+U was 0.9 to 1.4 eV too narrow (against the measured gaps in McCleskey et al., J. Appl. Phys. 113, 013515, 2013).", "r²SCAN+U can choose the wrong magnetic order, or give one to a crystal that really has none."], "caution": "Some of these results are doubtful; see the notes after them.", "structure": {"cell": {"a": 7.759, "c": 21.523}, "sites": [["Tl", "6c", 0, 0, 0.4231], ["Cd", "9d", 0.5, 0, 0.5], ["Pu", "3a", 0, 0, 0], ["F", "18h", 0.1248, 0.8752, 0.937], ["F", "18h", 0.1468, 0.8532, 0.1924]], "relaxed_in": "r²SCAN+U (U = 1 eV on Pu)", "before_relaxation": {"source": "a calculated one from the Alexandria database", "space_group": "R-3m", "cell": {"a": 7.906, "c": 21.422}, "sites": [["Tl", "6c", 0, 0, 0.4194], ["Cd", "9d", 0.5, 0, 0.5], ["Pu", "3a", 0, 0, 0], ["F", "18h", 0.1265, 0.8735, 0.9403], ["F", "18h", 0.1455, 0.8545, 0.1927]]}}, "values": {"formation_energy_eV_per_atom": -2.665, "energy_above_hull_meV_per_atom": 119, "band_gap_eV": 2.19, "gap_is_direct": true, "least_direct_gap_eV": 2.19, "density_g_per_cm3": 5.41, "volume_Å3_per_atom": 20.78, "magnetic_order": "ferromagnetic", "kind_of_order_is_decided_in_this_method": false, "net_moment_μB_per_formula_unit": 4.0, "band_gap_with_spin_orbit_eV": 2.27, "dimensions_of_bonding": 3, "is_polar": false, "nearest_neighbours_Å": {"Pu–F": 2.16, "Cd–F": 2.19, "Tl–F": 2.74}, "neighbours": {"Tl": "3 F at 2.74 Å and 1 Tl at 3.31 Å [TlF₃, with angles of 105°]", "Cd": "6 F (4 at 2.19 and 2 at 2.30 Å) [CdF₆ octahedron, angles 77 to 103°]", "Pu": "6 F at 2.16 Å [PuF₆ octahedron, angles 85 to 95°]", "F1": "1 Pu at 2.16 Å and 1 Cd at 2.30 Å", "F2": "2 Cd at 2.19 Å (125° apart) and 1 Tl at 2.74 Å"}, "shortest_distances_of_other_pairs_Å": {"Cd–Cd": 3.88}, "lowest_mixture_of_other_formulas": [{"formula": "TlPuF5", "space_group": "P2_1/c", "share_of_atoms": 0.389, "formation_energy_eV_per_atom": -3.383, "structure_is_by_analogy": true}, {"formula": "CdF2", "space_group": "Fm-3m", "share_of_atoms": 0.333, "formation_energy_eV_per_atom": -2.509, "structure_is_from": "the Materials Project"}, {"formula": "TlCdF3", "space_group": "Pbam", "share_of_atoms": 0.278, "formation_energy_eV_per_atom": -2.272, "structure_is_from": "the Materials Project"}], "energy_above_that_mixture_meV_per_atom": 119}, "notes_on_the_results": {"notes": ["Through its 3 F, Tl shares corners with 6 Cd. Through its 6 F, Cd shares corners with 4 Tl, 4 Cd (Cd–F–Cd 125°) and 2 Pu. Through its 6 F, Pu shares corners with 6 Cd.", "The magnetic order is undecided, since the lowest states are too close to rank with confidence. The spins lie 7.8 Å or more apart and hardly couple, so they would be paramagnetic at all but the lowest temperatures.", "Occupations of the f shells' natural orbitals, out of 1 for each spin, with U = 1 eV on Pu: Pu, majority 0.99 × 4, 0.14 × 2, 0.06 and minority 0.11 × 2, 0.08, 0.04 × 2, 0.03, 0.00. These 5f orbitals are found without spin–orbit coupling, which would mix them, so the real states are combinations of them.", "The electrons with a U may settle in several states, and this is the lowest that a search found in this cell.", "The band gap is direct, at the zone-boundary point k = (0, 0, 1.5). Both edges of the gap belong to the majority spin. Here k is in the reciprocal axes of the conventional cell."]}, "run_times": {"relaxation_and_ground_state": ["The learned potential PET-OMat, first guess at the structure, which DFT may not use (18 atoms): 8 s on 4 vCPUs (AMD EPYC).", "r²SCAN+U single point, 8 runs (spin-polarised): from 8 s (18 atoms, 16 k-points, light settings) to 25 s (36 atoms, 8 k-points, light settings) on 4 vCPUs (AMD EPYC), summing to 2.1 min.", "r²SCAN+U single point (36 atoms, 16 k-points, spin-polarised, light settings): 21 s on 16 vCPUs (Intel Xeon).", "r²SCAN+U search for the lowest filling of the orbitals, 2 runs (18 atoms, 2×2×2 k-mesh, spin-polarised, light settings): 7 to 38 s each on 4 vCPUs (AMD EPYC).", "r²SCAN+U relaxation, 4 runs (spin-polarised): from 20 s (18 atoms, 100 k-points, 2 steps) to 2.4 min (36 atoms, 64 k-points, 2 steps) on 16 vCPUs, summing to 4.8 min.", "r²SCAN+U single point with band energies, 2 runs (18 atoms, 128 k-points, spin-polarised): 35 s (bands at 21 k-points) and 40 s (bands at 38 k-points) on 16 vCPUs (Intel Xeon).", "r²SCAN+U single point with band energies (18 atoms, 16 k-points, bands at 12 k-points, spin-polarised): 18 s on 4 vCPUs (AMD EPYC).", "r²SCAN+U+SOC single point with band energies (18 atoms, 16 k-points, bands at 12 k-points): 98 s on 16 vCPUs (Intel Xeon).", "Together these used 2.4 vCPU-hours."]}}